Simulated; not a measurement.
{"formula": "K3AgCo2Br8", "space_group": "P-3m1", "property": "refractive index and optical absorption", "method": {"name": "r²SCAN+U+rVV10 by independent particles, moved to HSE06's gap, without excitons, local fields, phonons or spin–orbit coupling", "program": "dft", "known_error": "We have no test on magnets, and in our tests on 54 other crystals with direct gaps over 1.2 eV, it missed the refractive index measured below the gap by 3% on average."}, "notes": ["In a magnet one shift for all transitions is crude, and those within an ion's own shell, which colour many such crystals, are missing.", "The onsets share the error of HSE06's gap. In our tests on 44 magnetic insulators of 3d metals, HSE06 missed the measured gap, mostly an edge of absorption, by 0.7 eV on average, and was usually too wide.", "The remaining notes are on the crystal's structure and ground state.", "In our tests on five chlorides and bromides, the gap in r²SCAN with a U was up to 1.5 eV too narrow.", "r²SCAN+U+rVV10 can choose the wrong magnetic order, or give one to a crystal that really has none."], "caution": "Some of these results are doubtful; see the notes after them.", "structure": {"cell": {"a": 7.504, "c": 9.203}, "sites": [["K", "1a", 0, 0, 0], ["K", "2d", "1/3", "2/3", 0.3983], ["Ag", "1b", 0, 0, 0.5], ["Co", "2d", "1/3", "2/3", 0.8054], ["Br", "2d", "1/3", "2/3", 0.0607], ["Br", "6i", 0.1648, 0.8352, 0.6949]], "relaxed_in": "r²SCAN+U+rVV10 (U = 2.3 eV on Co)", "starting_structure": "a calculated one from the Alexandria database"}, "values": {"refractive_index_at_long_wavelengths": 1.78, "electronic_permittivity": 3.16, "refractive_index_at_589_nm": 1.82, "refractive_index_at_589_nm_by_polarisation": {"across c": 1.81, "along c": 1.85}, "birefringence_at_long_wavelengths": 0.034, "birefringence_at_589_nm": 0.035, "abbe_number": 23, "onset_of_direct_absorption_at_1_per_μm_eV": 3.88, "onset_above_band_gap_eV": 0.42, "onset_of_direct_absorption_at_10_per_μm_eV": 4.21, "direct_absorption_at_589_nm_per_μm": 0, "efficiency_of_an_ideal_solar_cell_0.5_μm_thick_by_direct_absorption_percent": 0.4}, "ground_state": {"method": "r²SCAN+U+rVV10", "program": "dft", "energy_above_hull_meV_per_atom": 62, "magnetic_order": "antiferromagnetic"}, "notes_on_the_results": {"notes": ["Every transition is moved up by 0.97 eV, which makes the least direct gap 3.49 eV, as in HSE06. The band gap in HSE06 is 3.46 eV, and without phonons nothing is absorbed between the two.", "The transition across r²SCAN+U+rVV10's least direct gap is forbidden or nearly so: its Kane energy 2|p|²/m is under 0.01 eV. The first transition at that point whose mean Kane energy is 1 eV or more lies 2.35 eV higher.", "Direct absorption that is under 1 per μm, but can still matter in a thick piece, begins at the least direct gap of 3.49 eV.", "Some polarisation reaches 1 per μm at 3.74 eV, and at 4.01 eV all of them do, a spread of 0.27 eV. By axis, it is first reached at 3.76 eV across c and 3.99 eV along c. In between, the strongest absorption falls back to 1.4 per μm, at 3.81 eV.", "Up to 10 eV, the mean ε₂, smoothed by 0.1 eV, has a peak of 1.8 at 4.5 eV.", "The order of its spins splits polarisations that the given structure makes alike, so the spread of the onsets is unsure, and the birefringence may owe something to that order."]}, "run_times": {"this_property": ["HSE06 single point with band energies (28 atoms, 12 k-points, bands at 5 k-points, spin-polarised): 2.7 min on 32 vCPUs (Intel Xeon).", "r²SCAN+U+rVV10 single point with independent-particle optics (28 atoms, 72 k-points, 311 bands, k·p interpolation between the k-points, spin-polarised): 9.5 min on 16 vCPUs (Intel Xeon).", "r²SCAN+U+rVV10 single point with independent-particle optics (28 atoms, 72 k-points, 1 k-point for the optics, 84 empty bands, spin-polarised): 2.8 min on 16 vCPUs (AMD EPYC).", "Together these used 4.7 vCPU-hours."]}}